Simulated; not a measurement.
{"formula": "Cu2SiSe3", "space_group": "Cmc2_1", "property": "Pockels effect", "method": {"name": "r²SCAN perturbation theory for χ⁽²⁾, the Raman tensors, the Born charges and the vibrations at Γ, in a clamped cell at 0 K and at low optical frequency", "program": "The DFT code, with our own scripts for combining those by Veithen, Gonze and Ghosez's formula", "known_error": "In our tests on three crystals whose gaps in r²SCAN are under 1.5 eV, CdSe's r was 0.9 times the measured one, GaAs's 1.4 times, and CuCl's had the wrong sign."}, "notes": ["r is in Voigt's notation, with x, y and z along a, b and c. Symmetry gives the entries that aren't listed, and all change sign in the inverted crystal.", "Each largest value is over all polarisations of the light and directions of the field. The field's sense, which isn't given, is the one that makes r positive, and its parts' signs follow that.", "A field E changes the refractive index n by −n³rE/2.", "Copper's filled 3d levels lie too high in r²SCAN, which often makes the gap far too narrow, so the electrons' response may be several times too large.", "The remaining notes are on the crystal's structure and ground state.", "r²SCAN puts Cu's and Ag's filled d levels too high, so such a compound's gap is typically 0.6 to 1.1 eV too narrow, and can close."], "structure": {"cell": {"a": 11.557, "b": 6.717, "c": 6.399}, "sites": [["Cu", "8b", 0.1627, 0.1639, 0], ["Si", "4a", 0, 0.3303, 0.4717], ["Se", "4a", 0, 0.3391, 0.8485], ["Se", "8b", 0.1639, 0.1739, 0.3731]], "relaxed_in": "r²SCAN", "starting_structure": "a calculated one from the Open Quantum Materials Database"}, "values": {"largest_r_pm_per_V": 2.91, "largest_n3r_pm_per_V": 98.9, "largest_n3r_over_the_permittivity_along_the_field_pm_per_V": 7.71, "of_the_largest_r": {"light_polarised": "along c", "field": "along c", "electrons_part_pm_per_V": 2.34, "ions_part_pm_per_V": 0.57, "clamped_permittivity_along_the_field": 12.8, "vibrations_that_give_most": [{"frequency_cm-1": 191, "part_pm_per_V": 0.94, "kinetic_energy": "79% on Se and 20% on Cu"}, {"frequency_cm-1": 302, "part_pm_per_V": -0.63, "kinetic_energy": "75% on Si and 25% on Se"}, {"frequency_cm-1": 387, "part_pm_per_V": 0.32, "kinetic_energy": "81% on Si and 19% on Se"}]}, "r_pm_per_V": {"r33": -2.91, "r51": 2.07, "r13": 1.65, "r42": 1.59, "r23": 1.07}, "electrons_parts_pm_per_V": {"r33": -2.34, "r51": 1.41, "r13": 1.59, "r42": 0.96, "r23": 1.1}, "ions_parts_pm_per_V": {"r33": -0.57, "r51": 0.66, "r13": 0.06, "r42": 0.62, "r23": -0.04}, "refractive_indices_for_light_polarised": {"along a": 3.049, "along b": 3.025, "along c": 3.239}}, "ground_state": {"method": "r²SCAN", "program": "dft", "energy_above_hull_meV_per_atom": 24, "magnetic_order": "none"}, "notes_on_the_results": {"notes": ["The electrons' response keeps r²SCAN's own gap, which is about 1.0 eV on its k-mesh, though a mesh can miss the band edges. The cell is clamped, as above its acoustic resonances, so the part that a piezoelectric strain adds is left out.", "The product n³r is largest for about the same light and field as r.", "The ratio of n³r to the clamped permittivity along the field is largest for about the same light and field as r."]}, "run_times": {"this_property": ["r²SCAN DFPT Raman tensors and χ⁽²⁾ with their ground state (12 atoms, 4×4×4 k-mesh, 576-point k-mesh for the density and further k-points of its own for the field's response): 14 min on 16 vCPUs (AMD EPYC).", "r²SCAN DFPT Γ-point phonons, permittivity and Born charges with their ground state (12 atoms, 96 k-points, 336-point k-mesh for the density and further k-points of its own for the field's response): 4.0 min on 16 vCPUs (AMD EPYC).", "Together these used 4.9 vCPU-hours."]}}